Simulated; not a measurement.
{"formula": "WO3", "space_group": "P-42_1m", "property": "point defect", "of": {"defect": "O vacancy", "site": ["O", "4e", 0.2437, 0.7437, 0.5093]}, "method": {"name": "HSE06 supercell at one k-point, with the atoms held where r²SCAN left them after a search in PBEsol, and corrected for its size", "program": "VASP 6.6.1, with our DFT code for the band gap and the permittivities, and pydefect 0.10.1 for the correction", "known_error": "Seven anion vacancies' levels were 0.5 eV from measured ones on average."}, "notes": ["The remaining notes are on the crystal's structure and ground state.", "The gap in r²SCAN is typically 20 to 30% too narrow, by our tests."], "caution": "Some of these results are doubtful; see the notes after them.", "values": {"stable_charges": null, "transition_levels": null}, "structure": {"cell": {"a": 7.563, "c": 3.901}, "sites": [["W", "4e", 0.2309, 0.7309, 0.0599], ["O", "4e", 0.2437, 0.7437, 0.5093], ["O", "8f", 0.0057, 0.2509, 0.005]], "relaxed_in": "r²SCAN", "starting_structure": "a calculated one from the Materials Project"}, "ground_state": {"method": "r²SCAN", "program": "our DFT code", "energy_above_hull_meV_per_atom": 0, "magnetic_order": "none"}, "notes_on_the_results": {"notes": ["The perfect crystal gains by a distortion that a defect or a carrier set off in another calculation, so it is probably unstable at 0 K, and these numbers are for the undistorted form.", "Charges from +2 to 0 were calculated, in a supercell of 64 atoms whose images lie 10.7 Å apart. There, at one mean-value k-point, away from Γ, VASP relaxed seven defect structures with PBEsol, and then, with r²SCAN, the best at each charge that the defect held. A relaxation stops, often at its first step in the second functional, once it is predicted to gain under 4 meV more in the first or 8 meV in the second, and that gain is counted. One that runs out of steps may have up to 50 meV left. The size correction (after Kumagai and Oba) uses a static permittivity of 11 to 32 by axis. Of two sites it is on the one that is lowest at a charge of +2, by 0.56 eV in PBEsol. Its other charges were started only there, and on another site its levels may differ.", "VASP then ran HSE06 on two of the defect's structures and on the perfect cell, with the atoms held. Those are the states that were stable in r²SCAN or might become so, and the hybrid hasn't tested any other charge. The valence-band top is the perfect cell's highest level, moved by r²SCAN's step from its k-point to the true top, and the gap of 2.5 eV is HSE06's by our DFT code. These values leave out spin–orbit coupling, which narrows the ground state's gap by 0.07 eV.", "Its levels in HSE06 aren't settled, since not every run finished soundly.", "Counting from the valence-band top, the study from r²SCAN's energies, in the same gap, has (+2/+1) shallow, about 0.042 eV from the conduction-band bottom by a hydrogen-like model; (+1/0) shallow, about 0.011 eV from the conduction-band bottom by a hydrogen-like model.", "These further numbers aren't settled. HSE06 has only a state at a charge of +2, and so no level.", "Another form of this crystal is 4 meV per atom lower, so this one may be unstable to a distortion that this supercell can't hold."]}, "run_times": {"this_property": ["Our DFT code, r²SCAN single point (16 atoms, 54 k-points): 10 s on 4 vCPUs (AMD EPYC).", "Our DFT code, HSE06 single point with band energies (16 atoms, 54 k-points, bands at 1 k-point): 31 s on 16 vCPUs (AMD EPYC).", "Our DFT code, r²SCAN single point with band energies (16 atoms, 108 k-points, bands at 4 k-points): 14 s on 4 vCPUs (AMD EPYC).", "Our DFT code, r²SCAN DFPT Γ-point phonons, permittivity and Born charges with their ground state (16 atoms, 72 k-points, further k-points of its own for the field's response): 56 s on 16 vCPUs (AMD EPYC).", "pydefect, finite-size charge corrections, 10 runs: 2 to 3 s each on 4 vCPUs, summing to 21 s.", "Its runs, timed or not, include those on the perfect crystal, and the semilocal search for the defect's structures."]}}